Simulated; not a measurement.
{"formula": "Ca3Ga4", "space_group": "Immm", "property": "electric field gradients and quadrupole couplings", "method": {"name": "r²SCAN", "program": "dft", "known_error": "In our tests on 74 crystals, 83 quadrupole couplings of various elements lay typically 10% from the measured ones, and within 25% four times in five, though small ones can be far off."}, "notes": ["The gradients are for atoms at rest. Vzz is the tensor's principal value of largest size. A coupling is the size of eQVzz/h, for the isotope's tabulated quadrupole moment Q (Stone, IAEA, INDC(NDS)-0833, 2021). A site's number counts its element's sites in the structure's order."], "caution": "Some of these results are doubtful; see the notes after them.", "structure": {"cell": {"a": 4.362, "b": 4.267, "c": 18.609}, "sites": [["Ca", "2a", 0, 0, 0], ["Ca", "4j", 0.5, 0, 0.3147], ["Ga", "4i", 0, 0, 0.434], ["Ga", "4j", 0.5, 0, 0.1378]], "relaxed_in": "r²SCAN", "starting_structure": "a calculated one from the Alexandria database"}, "values": {"sites": {"Ca1": {"Vzz_1e21_V_per_m2": 0.12, "asymmetry": 0.07, "isotope": "43Ca", "quadrupole_coupling_size_MHz": 0.119, "highest_NQR_line_MHz": 0.025}, "Ca2": {"Vzz_1e21_V_per_m2": 0.51, "asymmetry": 0.99, "isotope": "43Ca", "quadrupole_coupling_size_MHz": 0.504, "highest_NQR_line_MHz": 0.097}, "Ga1": {"Vzz_1e21_V_per_m2": 4.6, "asymmetry": 0.47, "Vzz_axis": "along a", "isotope": "69Ga", "quadrupole_coupling_size_MHz": 19.0, "highest_NQR_line_MHz": 9.86}, "Ga2": {"Vzz_1e21_V_per_m2": 5.67, "asymmetry": 0.34, "Vzz_axis": "along a", "isotope": "69Ga", "quadrupole_coupling_size_MHz": 23.5, "highest_NQR_line_MHz": 12.0}}}, "ground_state": {"method": "r²SCAN", "program": "dft", "energy_above_hull_meV_per_atom": 12, "magnetic_order": "none"}, "notes_on_the_results": {"notes": ["By Löwdin's projections, Ga1's p orbital along the axis of Vzz holds 0.84 electrons, and the two across it 0.79 each on average; Ga2's p orbital along the axis of Vzz holds 0.84 electrons, and the two across it 0.88 each on average. These counts move charge from anions to cations, so they compare only between sites with like neighbours, and to about 0.03 electron. In our tests an imbalance of under 0.2 electron followed the gradient poorly.", "At Ca1 and Ca2, a coarser mesh of k-points may change the gradient by up to a quarter, or by 0.04 × 10²¹ V/m² where it is small.", "Where the asymmetry is near 1, Vzz's sign and axis say little."]}, "run_times": {"this_property": ["r²SCAN single point with electric field gradients, 2 runs (7 atoms): 12 s (1,125 k-points) and 14 s (2,352 k-points) on 16 vCPUs (AMD EPYC).", "r²SCAN single point (7 atoms, 512 k-points): 18 s on 4 vCPUs (AMD EPYC).", "Together these used 8.1 vCPU-minutes."]}}